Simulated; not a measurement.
{"formula": "Pd2Pt9Au", "space_group": "P4/mmm", "property": "relaxed structure and formation energy", "method": {"name": "r²SCAN", "program": "dft", "known_error": "On alloys and other crystals with few anions or none in our tests, it missed measured formation enthalpies by 0.05 eV per atom and volumes by 1.5% on average. Its competing phases and elements may have used any of our builds. Put on one zero, their energies agreed within 0.13 meV per atom in nine of ten, but about one magnetic run in fifty ended in another state."}, "notes": ["A learned potential took the relaxation's first steps, and DFT finished it. No distortion of lower symmetry was looked for, except any that an order of spins or orbitals brings, so the crystal may be unstable against one.", "The values with spin–orbit coupling rest on a further run, with no atom moved and the spins started along c. All the others leave it out.", "The hull is built from a list of measured and predicted phases of these elements, in the same method. Most of those were relaxed by a learned potential and then loosely by DFT, which in a few left the potential's cell as it was.", "In our tests the cohesive energies of 22 transition metals missed by 0.4 eV per atom on average, and a compound carries its elements' errors in proportion.", "The states at the Fermi level are averaged over about 0.1 eV.", "A label such as Pt1 counts that element's sites, in the structure's order.", "The formation energy is relative to fcc Pd (ferromagnetic in r²SCAN, unlike the real metal; the moments lower that metal by about 10 meV per Pd atom), fcc Pt and fcc Au.", "Our list of phases has no other structure of this formula, so none was compared."], "caution": "Some of these results are doubtful; see the notes after them.", "structure": {"cell": {"a": 3.948, "c": 11.838}, "sites": [["Pd", "2g", 0, 0, 0.3355], ["Pt", "1c", 0.5, 0.5, 0], ["Pt", "2e", 0, 0.5, 0.5], ["Pt", "2h", 0.5, 0.5, 0.3352], ["Pt", "4i", 0, 0.5, 0.1705], ["Au", "1a", 0, 0, 0]], "relaxed_in": "r²SCAN", "before_relaxation": {"source": "a calculated one from the Alexandria database", "space_group": "P4/mmm", "cell": {"a": 3.982, "c": 11.941}, "sites": [["Pd", "2g", 0, 0, 0.3353], ["Pt", "1c", 0.5, 0.5, 0], ["Pt", "2e", 0, 0.5, 0.5], ["Pt", "2h", 0.5, 0.5, 0.3353], ["Pt", "4i", 0, 0.5, 0.1705], ["Au", "1a", 0, 0, 0]]}}, "values": {"formation_energy_eV_per_atom": 0.001, "energy_above_hull_meV_per_atom": 30, "cohesive_energy_eV_per_atom": 5.23, "band_gap_eV": 0.0, "states_at_fermi_level_per_eV_per_atom": 1.55, "unenhanced_sommerfeld_coefficient_mJ_per_K2_per_mol_of_atoms": 3.65, "density_g_per_cm3": 19.49, "volume_Å3_per_atom": 15.37, "magnetic_order": "ferromagnetic", "kind_of_order_is_decided_in_this_method": false, "net_moment_μB_per_formula_unit": 1.32, "formation_energy_with_spin_orbit_eV_per_atom": -0.005, "band_gap_with_spin_orbit_eV": 0.0, "dimensions_of_bonding": 3, "is_polar": false, "nearest_neighbours_Å": {"Pd–Pt": 2.77, "Pt–Pt": 2.77, "Pt–Au": 2.79}, "neighbours": {"Pd": "12 Pt (4 at 2.77, 4 at 2.78 and 4 at 2.79 Å) [cuboctahedron]", "Pt1": "4 Au at 2.79 Å and 8 Pt at 2.82 Å [cuboctahedron]", "Pt2": "4 Pd at 2.77 Å and 8 Pt (4 at 2.77 and 4 at 2.79 Å) [cuboctahedron]", "Pt3": "8 Pt at 2.77 Å and 4 Pd at 2.79 Å [cuboctahedron]", "Pt4": "8 Pt (2 at 2.77, 4 at 2.79 and 2 at 2.82 Å), 2 Pd at 2.78 Å and 2 Au at 2.82 Å [cuboctahedron]", "Au": "12 Pt (4 at 2.79 and 8 at 2.82 Å) [cuboctahedron]"}, "shortest_distances_of_other_pairs_Å": {"Pd–Pd": 3.89, "Au–Au": 3.95, "Pd–Au": 3.97}, "lowest_mixture_of_other_formulas": [{"formula": "Pt", "share_of_atoms": 0.5}, {"formula": "PdPt3", "space_group": "Cmmm", "share_of_atoms": 0.333, "formation_energy_eV_per_atom": -0.03, "structure_is_from": "Alexandria"}, {"formula": "PdAu", "space_group": "I4_1/amd", "share_of_atoms": 0.167, "formation_energy_eV_per_atom": -0.111, "structure_is_from": "our own calculations"}], "energy_above_that_mixture_meV_per_atom": 30}, "notes_on_the_results": {"notes": ["The magnetic order is undecided, since the lowest states are too close to rank with confidence. DFT often gives a metal weak moments that the real one lacks, so this one's may not be real.", "Its states at the Fermi level have no value with spin–orbit coupling, since the ground state and the further runs with it and without it don't all have the same net moment, which may or may not be the coupling's doing.", "The moments vanish in a run with spin–orbit coupling, so the magnetic order that is given may exist only without it."]}, "run_times": {"relaxation_and_ground_state": ["The learned potential PET-MAD, first guess at the structure, which DFT may not use (12 atoms): 16 s on 4 vCPUs (Intel Xeon).", "r²SCAN single point, 24 runs (12 atoms): from 19 s (243 k-points, light settings) to 68 s (243 k-points, spin-polarised, light settings) on 4 vCPUs (Intel Xeon), summing to 18 min.", "r²SCAN single point, 26 runs (spin-polarised): from 6 s (12 atoms, 243 k-points, light settings) to 2.9 min (24 atoms, 100 k-points, light settings) on 16 vCPUs, summing to 19 min.", "r²SCAN relaxation (12 atoms, 196 k-points, 5 steps): 19 s on 16 vCPUs (Intel Xeon).", "r²SCAN single point with band energies (12 atoms, 648 k-points, bands at 126 k-points, spin-polarised): 17 s on 16 vCPUs (AMD EPYC).", "r²SCAN single point with density of states (12 atoms, 128 k-points, 1,024-point k-mesh for the density of states, spin-polarised): 15 s on 16 vCPUs (Intel Xeon).", "r²SCAN+SOC single point with density of states, 2 runs (12 atoms, 128 k-points, 1,024-point k-mesh for the density of states): 32 to 35 s each on 16 vCPUs (AMD EPYC).", "r²SCAN+SOC single point with density of states (12 atoms, 128 k-points, 1,024-point k-mesh for the density of states): 5.2 min on 16 vCPUs (AMD EPYC).", "Together these used 8.2 vCPU-hours."]}}